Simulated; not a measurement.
{"formula": "Ce4Pa3UN8", "space_group": "R-3m", "property": "electric field gradients and quadrupole couplings", "method": {"name": "r²SCAN", "program": "dft", "known_error": "In our tests on 74 crystals, none a known magnet or with a U, 83 quadrupole couplings lay typically 10% from the measured ones, but small ones can be far off, and in four salts with nearly degenerate d orbitals Fe's Mössbauer splittings were mostly 1.6 to 3 times too large."}, "notes": ["The gradients are for atoms at rest. Vzz is the tensor's principal value of largest size. A coupling is the size of eQVzz/h, for the isotope's tabulated quadrupole moment Q (Stone, IAEA, INDC(NDS)-0833, 2021). A site's number counts its element's sites in the structure's order.", "Spin–orbit coupling is left out, which can move the gradients at and beside Ce, Pa and U. In our tests it moved some heavy elements' by next to nothing, and Bi's in Bi₂Se₃ by over half.", "The gradients are those of the magnetic state, whose order, uneven filling of the orbitals or slight distortion can give a site a gradient or an asymmetry that the structure's symmetry forbids. Where it makes a site's atoms differ, the largest is given. An NQR line leaves out the hyperfine field of that order, which would split it.", "The remaining notes are on the crystal's structure and ground state.", "Few compounds of Pa have been made, so a missing competing phase is likelier than usual.", "r²SCAN leaves the 4f electron of trivalent Ce at the Fermi level, which can make an insulator a metal. A partly filled 4f shell has several states in r²SCAN, and a calculation can end in one that is up to 0.1 eV per atom above the lowest.", "A partly filled 5f shell has several states in r²SCAN, and a calculation can end in one that is up to 0.1 eV per atom above the lowest, with another gap and another ranking of the magnetic orders. In our tests, r²SCAN's volumes for metals with moments on uranium ran from 4% too small to 7% too large. In our tests against measurement, r²SCAN bound U₂N₃ too strongly, by 0.12 to 0.15 eV per atom, though it had UN's formation energy right.", "DFT can miss strong correlation in the 5f bands of protactinium and uranium, so the real states at the Fermi level may be quite different.", "r²SCAN can give a metal moments that are too large, or that the real one lacks, and can choose the wrong order."], "caution": "The crystal's structure or ground state is in some doubt; see the notes after the results.", "values": {"sites": {"Ce1": {"Vzz_1e21_V_per_m2": null}, "Ce2": {"Vzz_1e21_V_per_m2": null}, "Pa": {"Vzz_1e21_V_per_m2": null}, "U": {"Vzz_1e21_V_per_m2": null}, "N1": {"Vzz_1e21_V_per_m2": 0.27, "asymmetry": 0.0, "Vzz_axis": "along c", "isotope": "14N", "quadrupole_coupling_size_MHz": 0.132, "highest_NQR_line_MHz": 0.099}, "N2": {"Vzz_1e21_V_per_m2": 0.32, "asymmetry": 0.54, "Vzz_axis": "at 40° to its shortest bond (to U)", "isotope": "14N", "quadrupole_coupling_size_MHz": 0.156, "highest_NQR_line_MHz": 0.138}}}, "structure": {"cell": {"a": 7.087, "c": 17.309}, "sites": [["Ce", "3a", 0, 0, 0], ["Ce", "9e", 0.5, 0, 0], ["Pa", "9d", 0.5, 0, 0.5], ["U", "3b", 0, 0, 0.5], ["N", "6c", 0, 0, 0.2397], ["N", "18h", 0.164, 0.836, 0.5719]], "relaxed_in": "r²SCAN", "starting_structure": "a calculated one from the Alexandria database"}, "ground_state": {"method": "r²SCAN", "program": "dft", "energy_above_hull_meV_per_atom": 3, "magnetic_order": "ferrimagnetic"}, "notes_on_the_results": {"notes": ["In 10²¹ V/m², Vzz comes out as −3.61 (asymmetry 0.00) at Ce1, −6.53 (asymmetry 0.16) at Ce2, +29.8 (asymmetry 0.15) at Pa and +24.6 (asymmetry 0.00) at U. That isn't given as a value, since the f shell may be partly filled, and this calculation can't be relied on for which of its orbitals are filled.", "By Löwdin's projections, N1's p orbital along the axis of Vzz holds 1.33 electrons, and the two across it 1.33 each on average; N2's p orbital along the axis of Vzz holds 1.32 electrons, and the two across it 1.33 each on average. These counts move charge from anions to cations, so they compare only between sites with like neighbours, and to about 0.03 electron. In our tests an imbalance of under 0.2 electron followed the gradient poorly.", "The remaining notes are on the crystal's structure and ground state.", "The ground state's moments on uranium are the spins alone, without the orbital moments that spin–orbit coupling brings. The real moments on uranium, and their order, may be quite different, and in many such metals they vanish."]}, "run_times": {"this_property": ["r²SCAN single point with electric field gradients, 2 runs (16 atoms, spin-polarised): 78 s (7×7×7 k-mesh) and 3.3 min (9×9×9 k-mesh) on 16 vCPUs (Intel Xeon).", "r²SCAN single point (16 atoms, 1,024 k-points, spin-polarised): 4.0 min on 16 vCPUs (Intel Xeon).", "Together these used 2.3 vCPU-hours."]}}